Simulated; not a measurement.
{"formula": "Pb6MoO6(BO3)2", "space_group": "Cmcm", "property": "relaxed structure and formation energy", "method": {"name": "r²SCAN+rVV10", "program": "dft", "known_error": "On layered crystals in our tests, it missed measured formation enthalpies by 0.08 eV per atom and volumes by 1.9% on average. Its competing phases and elements may have used any of our builds. Put on one zero, their energies agreed within 0.13 meV per atom in nine of ten, but about one magnetic run in fifty ended in another state."}, "notes": ["A learned potential took the relaxation's first steps, and DFT finished it. No distortion of lower symmetry was looked for, except any that an order of spins or orbitals brings, so the crystal may be unstable against one.", "The values with spin–orbit coupling rest on a further run, with no atom moved. All the others leave it out. In our tests on four compounds of Pb, formation energies lay 0.12 eV per atom below measured enthalpies on average without the coupling, and 0.03 below with it.", "The hull is built from a list of measured and predicted phases of these elements, in the same method. Most of those were relaxed by a learned potential and then loosely by DFT, which in a few left the potential's cell as it was.", "In our tests the cohesive energies of 22 transition metals missed by 0.4 eV per atom on average, and a compound carries its elements' errors in proportion.", "Without spin–orbit coupling, which lowers free atoms of Tl, Pb, Bi and Po, the cohesive energy is too high.", "A label such as Pb1 counts that element's sites, in the structure's order.", "Our list of phases has no other structure of this formula, so none was compared.", "The gap in r²SCAN+rVV10 is typically 20 to 30% too narrow, by our tests."], "structure": {"cell": {"a": 18.364, "b": 6.279, "c": 11.717}, "sites": [["Pb", "8g", 0.2074, 0.2017, 0.25], ["Pb", "16h", 0.1042, 0.2621, 0.5918], ["Mo", "4c", 0, 0.2295, 0.25], ["B", "8e", 0.2466, 0, 0], ["O", "8e", 0.1709, 0, 0], ["O", "8f", 0, 0.0684, 0.1264], ["O", "8g", 0.0774, 0.4008, 0.25], ["O", "8g", 0.1465, 0.8728, 0.25], ["O", "16h", 0.2164, 0.4428, 0.5971]], "relaxed_in": "r²SCAN+rVV10", "before_relaxation": {"source": "a calculated one from the Materials Project", "space_group": "Cmcm", "cell": {"a": 18.494, "b": 6.333, "c": 11.834}, "sites": [["Pb", "8g", 0.2081, 0.2023, 0.25], ["Pb", "16h", 0.1056, 0.2606, 0.5931], ["Mo", "4c", 0, 0.2314, 0.25], ["B", "8e", 0.2465, 0, 0], ["O", "8e", 0.1711, 0, 0], ["O", "8f", 0, 0.0705, 0.1282], ["O", "8g", 0.0772, 0.4001, 0.25], ["O", "8g", 0.1495, 0.8707, 0.25], ["O", "16h", 0.2169, 0.4423, 0.5964]]}}, "values": {"formation_energy_eV_per_atom": -1.84, "energy_above_hull_meV_per_atom": 0, "cohesive_energy_eV_per_atom": 5.24, "band_gap_eV": 2.39, "gap_is_direct": true, "least_direct_gap_eV": 2.39, "density_g_per_cm3": 7.63, "volume_Å3_per_atom": 16.08, "magnetic_order": "none", "formation_energy_with_spin_orbit_eV_per_atom": -1.759, "band_gap_with_spin_orbit_eV": 2.31, "least_direct_gap_with_spin_orbit_eV": 2.31, "dimensions_of_bonding": 3, "is_polar": false, "nearest_neighbours_Å": {"B–O": 1.37, "Mo–O": 1.77, "Pb–O": 2.18}, "neighbours": {"Pb1": "7 O at 2.35 to 2.89 Å [2 more O at 3.26 Å]", "Pb2": "5 O (3 at 2.18 to 2.35 and 2 at 2.85 to 2.86 Å) [PbO₃ trigonal pyramid; 1 more O at 3.42 Å]", "Mo": "4 O (2 at 1.77 and 2 at 1.78 Å) [MoO₄ tetrahedron]", "B": "3 O (2 at 1.37 and 1 at 1.39 Å)", "O1": "1 B at 1.39 Å and 2 Pb at 2.32 Å", "O2": "1 Mo at 1.77 Å and 2 Pb at 2.85 Å", "O3": "1 Mo at 1.78 Å and 3 Pb (1 at 2.69 and 2 at 2.86 Å)", "O4": "4 Pb (2 at 2.18, 1 at 2.35 and 1 at 2.89 Å)", "O5": "1 B at 1.37 Å and 3 Pb (1 at 2.35, 1 at 2.45 and 1 at 2.87 Å)"}, "shortest_distances_of_other_pairs_Å": {"Pb–Pb": 3.51, "Pb–Mo": 3.81}, "lowest_mixture_of_other_formulas": [{"formula": "Pb2B2O5", "space_group": "P1", "share_of_atoms": 0.429, "formation_energy_eV_per_atom": -2.091, "structure_is_from": "the Materials Project"}, {"formula": "PbO", "space_group": "P4/nmm", "share_of_atoms": 0.286, "formation_energy_eV_per_atom": -1.271, "structure_is_from": "the Materials Project"}, {"formula": "PbMoO4", "space_group": "I4_1/a", "share_of_atoms": 0.286, "formation_energy_eV_per_atom": -2.002, "structure_is_from": "the Materials Project"}], "energy_above_that_mixture_meV_per_atom": -8}, "measured": ["Measured on Pb6(BO3)2(MoO4)O2 (phase not stated): density 7.546 g/cm³ (X-ray density, X-ray structure determination)."], "notes_on_the_results": {"notes": ["Through its 7 O, Pb1 shares faces with 2 Pb, edges with 4 Pb, and corners with 2 Pb, 1 Mo and 4 B. Through its 5 O, Pb2 shares edges with 3 Pb, and corners with 3 Pb (Pb–O–Pb 84 to 121°), 2 Mo and 2 B. Through its 4 O, Mo shares corners with 10 Pb. Through its 3 O, B shares corners with 8 Pb.", "The formation energy is relative to fcc Pb, bcc Mo, α-rhombohedral B and O₂ molecules.", "The relaxed crystal is itself among the listed phases, one from the Materials Project, and the Materials Project or the COD lists a sample in its space group.", "No moments survive from a start with parallel spins.", "The band gap is direct, at the zone-boundary point k = (1, 0, 0). Here k is in the reciprocal axes of the conventional cell."]}, "run_times": {"relaxation_and_ground_state": ["The learned potential PET-MAD, first guess at the structure, which DFT may not use (42 atoms): 18 s on 4 vCPUs (AMD EPYC).", "r²SCAN+rVV10 single point (42 atoms, 16 k-points, spin-polarised): 18 s on 16 vCPUs (AMD EPYC).", "r²SCAN+rVV10 single point (42 atoms, 12 k-points): 27 s on 4 vCPUs (Intel Xeon).", "r²SCAN+rVV10 relaxation, 2 runs (42 atoms): 14 s (72 k-points, 2 steps) and 32 s (16 k-points, 9 steps) on 16 vCPUs (AMD EPYC).", "r²SCAN+rVV10 single point with band energies, 2 runs (42 atoms, 16 k-points): 10 s (bands at 4 k-points) and 13 s (bands at 28 k-points) on 16 vCPUs (AMD EPYC).", "r²SCAN+rVV10+SOC single point with band energies (42 atoms, 12 k-points, bands at 8 k-points): 21 s on 16 vCPUs (AMD EPYC).", "Together these used 32 vCPU-minutes."]}}